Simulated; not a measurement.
{"formula": "Na4TcO5", "space_group": "P-1", "property": "refractive index and optical absorption", "method": {"name": "r²SCAN by independent particles, moved to HSE06's gap, without excitons, local fields, phonons or spin–orbit coupling", "program": "our DFT code", "known_error": "We have no test on magnets, and in our tests on 54 other crystals with direct gaps over 1.2 eV, it missed the refractive index measured below the gap by 3% on average."}, "notes": ["The onsets share the error of HSE06's gap. In our one test on a magnet of a 4d or 5d metal HSE06's gap was about 2 eV wider than the measured one, and in 44 magnetic insulators of 3d metals it missed by 0.7 eV on average.", "The remaining notes are on the crystal's structure and ground state.", "r²SCAN can choose the wrong magnetic order, or give one to a crystal that really has none."], "caution": "Some of these results are doubtful; see the notes after them.", "values": {"refractive_index_at_long_wavelengths": 2.18, "electronic_permittivity": 4.77, "refractive_index_at_589_nm": 2.29, "refractive_index_at_589_nm_by_polarisation": {"at 18° from c": 1.75, "nearly perpendicular to the ac plane": 2.25, "at 10° from a": 3.15}, "birefringence_at_long_wavelengths": 0.212, "birefringence_at_589_nm": 1.395, "abbe_number": null, "onset_of_direct_absorption_at_1_per_μm_eV": 1.89, "onset_above_band_gap_eV": 0.01, "onset_of_direct_absorption_at_10_per_μm_eV": 1.94, "direct_absorption_at_589_nm_per_μm": 31, "efficiency_of_an_ideal_solar_cell_0.5_μm_thick_by_direct_absorption_percent": 19.6}, "structure": {"cell": {"a": 5.584, "b": 5.612, "c": 8.432, "alpha": 101.84, "beta": 109.07, "gamma": 101.41}, "sites": [["Na", "1a", 0, 0, 0], ["Na", "1g", 0, 0.5, 0.5], ["Na", "2i", 0.2008, 0.0012, 0.401], ["Na", "2i", 0.2065, 0.4843, 0.9052], ["Na", "2i", 0.3891, 0.4961, 0.2959], ["Tc", "2i", 0.3977, 0.9957, 0.7949], ["O", "2i", 0.0761, 0.7825, 0.7651], ["O", "2i", 0.2362, 0.2086, 0.678], ["O", "2i", 0.2677, 0.7923, 0.1528], ["O", "2i", 0.4019, 0.7783, 0.5914], ["O", "2i", 0.4164, 0.1977, 0.0377]], "relaxed_in": "r²SCAN", "starting_structure": "a guess, made by putting other elements into another crystal's structure, and relaxing or resizing it with learned potentials"}, "ground_state": {"method": "r²SCAN", "program": "our DFT code", "energy_above_hull_meV_per_atom": 0, "magnetic_order": "antiferromagnetic", "kind_of_order_is_decided_in_this_method": false}, "notes_on_the_results": {"notes": ["Every transition is moved up by 1.37 eV, which makes the least direct gap 1.89 eV, as in HSE06. That is also its band gap, to within 0.02 eV.", "The transition across r²SCAN's least direct gap is forbidden or nearly so: its Kane energy 2|p|²/m is under 0.01 eV. No transition at that point up to 3.0 eV higher has a mean Kane energy of 1 eV. But absorption is strong just above that gap, so the transition across the least direct gap doesn't describe the edge.", "The polarisations' onsets lie close together: their spread, from where one reaches 1 per μm to where all do, is 0.04 eV.", "Up to 9 eV, the mean ε₂, smoothed by 0.1 eV, has peaks of 5.0 at 2.1 eV, 0.86 at 3.0 eV, 7.4 at 4.5 eV and 5.3 at 8.1 eV.", "Light of 589 nm lies above the direct gap, so the index there is the real part of a complex one, which we haven't tested and which can change fast with the wavelength. The mean index doesn't rise from 656 nm to 486, where it is 3.01 and 1.96, so it has no Abbe number.", "Sunlight (AM1.5G) offers 17.5 mA/cm² above the band gap of 1.88 eV, of which a film 500 nm thick on a mirror, with no reflection at its front, absorbs 13.5. With only the radiative loss of a perfect absorber with that gap, a film's efficiency would be 19.6%. That is as uncertain as the absorption near the edge.", "The shift exceeds the gap that it corrects, so the strength of the absorption near the edge is uncertain. Where that absorption is strong, the index is uncertain too, even at long wavelengths. In a magnet one shift for all transitions is crude, and those within an ion's own shell, which colour many such crystals, are missing.", "HSE06 can hold up moments and open a false gap in a compound of a 4d or 5d metal that is really a metal, as many ruthenates and molybdates are.", "The remaining notes are on the crystal's structure and ground state.", "An estimate puts this formula's other structure higher. It rests on a stored DFT result in VASP's r²SCAN, shifted by a fit to the scale of our DFT code's r²SCAN. Only the shift depends on a structure that a learned potential relaxed.", "Without a U, the gap in r²SCAN of a compound with moments on an open d shell can be several times too narrow."]}, "run_times": {"this_property": ["Our DFT code, HSE06 single point with band energies (40 atoms, 16 k-points, bands at 8 k-points, spin-polarised): 2.7 min on 16 vCPUs (Intel Xeon).", "Our DFT code, r²SCAN single point with independent-particle optics (40 atoms, 96 k-points, 48-point k-mesh for the optics, 289 bands, k·p interpolation between the k-points, spin-polarised): 2.2 min on 16 vCPUs (Intel Xeon).", "Our DFT code, r²SCAN single point with independent-particle optics (40 atoms, 96 k-points, 1 k-point for the optics, 70 empty bands, spin-polarised): 4.2 min on 16 vCPUs (Intel Xeon).", "Together these used 2.4 vCPU-hours."]}}